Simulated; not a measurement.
{"series": "On the (110) face of a rutile dioxide, a metal atom takes 2 HCOO", "what_changes": "the compound", "about": "These values are gathered from the members' own records, and the series may have further members that aren't given here. A pair of members is compared in the methods that have both. The methods disagree on it if two put it in opposite orders, each by more than any stated margin, and it's otherwise too close to tell if one is within that margin. Signs are counted likewise. A percentage is null where the mean size is within the margin. Agreement between methods doesn't show that they're right.", "quantities": [{"quantity": "the energy to take up the last ligand from its acid, in eV", "methods_and_checks": ["A model of a step in thermal atomic layer etching. Materials and reagents are varied systematically, so this pair needn't be a known or workable etch. Each value is the energy of its equation's right side less the left, so a large positive one is a very unfavourable step. What isn't in square brackets is a gas. Each gas is the one written molecule, though some would condense or form dimers, as those of Al and Ga do strongly. Plane-wave PAW DFT, with no zero-point terms. Learned potentials proposed the structures, r²SCAN+rVV10 converged them, and any other method is a single point on those. RPBE has no dispersion term, so can put a state that dispersion binds, as it does a large adsorbed molecule, far too high. This sort missed our check against whether acetylacetone etches oxide powders continuously, a little or not at all, which tests only an order. Over 9 cases, the energy of an atom's whole removal from one flat face in r²SCAN+rVV10 put 7 of 20 like pairs (35%) in the measured order, where the mark was 75% and chance gives 50%. So these energies alone don't tell which oxides an acid etches. No other acid was tested. Split afterwards, 4 of 6 pairs of one valence were right, but only 3 of the other 14. The likely reason is that these energies lack the entropy of the gas that is used up, and so favour a metal that takes more ligands. With two or more ligands on the atom, one search alone can miss a far lower form. "], "members": [{"member": "GeO₂", "note": "[Ge with 1 HCOO, 1 H] + HCOOH → [Ge with 2 HCOO, 2 H]. By a learned potential, the surface with 2 HCOO on its Ge atom and 2 H on its O atoms is metastable by about 2.2 eV. Its own record lists a doubt.", "r²SCAN+rVV10": -0.16, "HSE06-D3(BJ)": 0.1, "rev-vdW-DF2": -0.03, "RPBE": 0.9, "ωB97M-V": -0.1}, {"member": "TiO₂", "note": "[Ti with 1 HCOO, 1 H] + HCOOH → [Ti with 2 HCOO, 2 H]. By a learned potential, the surface with 2 HCOO on its Ti atom and 2 H on its O atoms is metastable by about 1.2 eV. Its own record lists a doubt.", "r²SCAN+rVV10": -0.86, "HSE06-D3(BJ)": -0.64, "rev-vdW-DF2": -0.63, "RPBE": 0.4, "ωB97M-V": -0.78}], "agreement": {"margin": 0.03, "all methods but RPBE": {"on_each_member's_sign": {"agree": 1, "disagree": 1}, "on_each_pair's_order": {"agree": 1, "disagree": 0}}, "all methods": {"on_each_member's_sign": {"agree": 0, "disagree": 2}, "on_each_pair's_order": {"agree": 1, "disagree": 0}}, "HSE06-D3(BJ) against r²SCAN+rVV10": {"on_each_member's_sign": {"agree": 1, "disagree": 1}, "on_each_pair's_order": {"agree": 1, "disagree": 0}, "mean_difference": 0.24, "mean_absolute_difference_as_percent_of_the_mean_size": 47.1, "mean_absolute_difference_in_changes_between_members_as_percent_of_their_mean_size": 5.7}, "rev-vdW-DF2 against r²SCAN+rVV10": {"on_each_member's_sign": {"agree": 1, "disagree": 0, "too_close_to_tell": 1}, "on_each_pair's_order": {"agree": 1, "disagree": 0}, "mean_difference": 0.18, "mean_absolute_difference_as_percent_of_the_mean_size": 35.3, "mean_absolute_difference_in_changes_between_members_as_percent_of_their_mean_size": 14.3}, "ωB97M-V against r²SCAN+rVV10": {"on_each_member's_sign": {"agree": 2, "disagree": 0}, "on_each_pair's_order": {"agree": 1, "disagree": 0}, "mean_difference": 0.07, "mean_absolute_difference_as_percent_of_the_mean_size": 13.7, "mean_absolute_difference_in_changes_between_members_as_percent_of_their_mean_size": 2.9}, "RPBE against r²SCAN+rVV10": {"on_each_member's_sign": {"agree": 0, "disagree": 2}, "on_each_pair's_order": {"agree": 1, "disagree": 0}, "mean_difference": 1.16, "mean_absolute_difference_as_percent_of_the_mean_size": 227.5, "mean_absolute_difference_in_changes_between_members_as_percent_of_their_mean_size": 28.6}}}]}